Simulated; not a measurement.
{"formula": "RbNaSe", "space_group": "P4/nmm", "property": "relaxed structure and formation energy", "method": {"name": "r²SCAN+rVV10", "program": "dft"}, "notes": ["A learned potential took the relaxation's first steps, and DFT finished it. No distortion of lower symmetry was looked for, except any that an order of spins or orbitals brings, so the crystal may be unstable against one.", "The hull is built from a list of measured and predicted phases of these elements, in the same method. Most of those were relaxed by a learned potential and then loosely by DFT, which in a few left the potential's cell as it was.", "The formation energy is relative to bcc Rb, bcc Na and trigonal Se.", "The gap in r²SCAN+rVV10 is typically 20 to 30% too narrow, by our tests."], "values": {"formation_energy_eV_per_atom": -1.309, "energy_above_hull_meV_per_atom": 0, "cohesive_energy_eV_per_atom": 2.86, "band_gap_eV": 2.57, "gap_is_direct": false, "least_direct_gap_eV": 2.63, "density_g_per_cm3": 3.42, "volume_Å3_per_atom": 30.36, "magnetic_order": "none", "dimensions_of_bonding": 3, "is_polar": false, "nearest_neighbours_Å": {"Na–Se": 2.91, "Rb–Se": 3.45}, "neighbours": {"Rb": "5 Se (1 at 3.45 and 4 at 3.59 Å) [RbSe₅ square pyramid]", "Na": "4 Se at 2.91 Å [NaSe₄ tetrahedron]", "Se": "4 Na at 2.91 Å and 5 Rb (1 at 3.45 and 4 at 3.59 Å)"}, "shortest_distances_of_other_pairs_Å": {"Na–Na": 3.42, "Rb–Na": 3.64}, "lowest_mixture_of_other_formulas": [{"formula": "Rb2Na12Se7", "space_group": "P-6", "share_of_atoms": 0.583, "formation_energy_eV_per_atom": -1.261, "structure_is_from": "Alexandria"}, {"formula": "Rb2Se", "space_group": "Pnma", "share_of_atoms": 0.417, "formation_energy_eV_per_atom": -1.264, "structure_is_by_analogy": true}], "energy_above_that_mixture_meV_per_atom": -47}, "structure": {"origin_choice": 2, "cell": {"a": 4.833, "c": 7.798}, "sites": [["Rb", "2c", 0.25, 0.25, 0.349], ["Na", "2a", 0.75, 0.25, 0], ["Se", "2c", 0.25, 0.25, 0.7911]], "relaxed_in": "r²SCAN+rVV10", "before_relaxation": {"source": "a calculated one, made by putting other elements into a structure from the Materials Project or the Crystallography Open Database and relaxing it with the learned potential PET-OMat", "space_group": "P4/nmm", "origin_choice": 2, "cell": {"a": 4.901, "c": 8.036}, "sites": [["Rb", "2c", 0.25, 0.25, 0.3492], ["Na", "2a", 0.75, 0.25, 0], ["Se", "2c", 0.25, 0.25, 0.7913]]}}, "notes_on_the_results": {"notes": ["Through its 4 Se, Na shares edges with 4 Na, and corners with 4 Na (Na–Se–Na 112°). That count leaves out Rb.", "The Rb₂Se in the mixture lies 3 meV per atom below a measured form, which is in space group Fm-3m (COD 1535077).", "Another structure of this formula, one built by analogy with a form of KNaSe, in space group Pnma, lies 6 meV per atom above the crystal.", "The relaxed crystal is itself among the listed phases, one built by analogy with a form of RbNaS.", "No moments survive from a start with parallel spins.", "The band gap is indirect, from Z to Γ. The least direct gap lies at Γ."], "on_the_method": {"known_error": "On compounds with a large volume per atom in our tests, it missed measured formation enthalpies by 0.06 eV per atom and volumes by 1.7% on average. Its competing phases and elements may have used any of our builds. Put on one zero, their energies agreed within 0.13 meV per atom in nine of ten, but about one magnetic run in fifty ended in another state."}}, "run_times": {"relaxation_and_ground_state": ["The learned potential PET-MAD, first guess at the structure, which DFT may not use (6 atoms): 11 s on 4 vCPUs (AMD EPYC).", "r²SCAN+rVV10 single point, 2 runs (6 atoms): 8 s (75 k-points, spin-polarised) and 11 s (216 k-points) on 4 vCPUs (Intel Xeon).", "r²SCAN+rVV10 relaxation (6 atoms, 75 k-points, 5 steps): 10 s on 4 vCPUs (Intel Xeon).", "r²SCAN+rVV10 single point with band energies, 2 runs (6 atoms, 75 k-points): 8 s (bands at 11 k-points) and 14 s (bands at 59 k-points) on 4 vCPUs (Intel Xeon).", "Together these used 4.1 vCPU-minutes."]}}